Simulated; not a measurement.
{"formula": "Sc4Pt3Zn", "space_group": "R-3m", "property": "Bader charges", "method": {"name": "r²SCAN, with Bader's analysis of the density", "program": "our DFT code", "known_error": "In our tests on over 100 crystals, our DFT code's and VASP's mean charges of an element differed by 0.01 e in the median, and by about 0.3 e at most, in perchlorates, where our DFT code's match a calculation with all the electrons."}, "notes": ["Sites are numbered by element in the order of the structure's list, and are given only where an element's atoms differ by 0.05 e or more.", "A Bader charge is not an oxidation state: in a salt it's usually smaller, and in an alloy it also counts how the atoms share the space.", "Our own script averages the atoms' charges, and gives any maximum of the density on a bond between two like atoms of a non-metal or metalloid to those atoms.", "Electrons between the atoms, as in an electride, count as an atom's unless the density has a maximum there.", "The values leave out spin–orbit coupling."], "structure": {"cell": {"a": 4.652, "c": 22.886}, "sites": [["Sc", "6c", 0, 0, 0.123], ["Sc", "6c", 0, 0, 0.3732], ["Pt", "3a", 0, 0, 0], ["Pt", "6c", 0, 0, 0.2447], ["Zn", "3b", 0, 0, 0.5]], "relaxed_in": "r²SCAN", "starting_structure": "a calculated one from the Alexandria database"}, "values": {"mean_charges_e": {"Sc": 1.64, "Pt": -1.96, "Zn": -0.67}, "charges_of_unlike_sites_e": {"Pt1": -1.84, "Pt2": -2.02}, "mean_basin_volumes_Å3": {"Sc": 10.5, "Pt": 27.3, "Zn": 19.1}}, "ground_state": {"method": "r²SCAN", "program": "our DFT code", "energy_above_hull_meV_per_atom": 8, "magnetic_order": "none"}, "run_times": {"this_property": ["Our DFT code, r²SCAN single point with Bader charges (8 atoms, 784 k-points): 28 s on 4 vCPUs (AMD EPYC)."]}}